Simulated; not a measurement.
{"formula": "YMgZn", "space_group": "P-62m", "property": "optical response and colour of a metal", "method": {"name": "r²SCAN", "program": "dft", "known_error": "In our tests on 21 metals, its reflectance near 633 nm missed the measured one by 4 percentage points in the median, but by 19 to 28 in copper, TiN and AuAl₂, and in an earlier test by 38 in VN."}, "notes": ["The spectrum is that of independent particles, without local fields or spin–orbit coupling. The free electrons' damping isn't calculated, but taken as 0.1 eV. The transitions between bands are smeared by 0.1 eV, and their lifetimes, which would smooth peaks and dips, are left out.", "A reflectance is a flat surface's at normal incidence, and the colour is that of its mirror reflection in daylight. They and ε are means over polarisations. The film is free-standing and has that mean ε, and the sunlight is AM1.5G. The sphere is far smaller than the wavelength, and a value for a range is a mean over photon energy.", "The lowest plasmon is taken as the first energy at which ε₁ rises through zero with an ε₂ under 2, or under 5 if that zero is sharp. The strongest peak of energy loss can lie far higher."], "values": {"unscreened_plasma_energy_of_free_electrons_eV": 3.48, "least_unscreened_plasma_energy_over_polarisations_eV": 2.59, "polarisation_of_plasmon_and_onset": "along c", "lowest_plasmon_eV": 3.87, "interband_onset_eV": null, "width_of_clear_window_above_plasmon_eV": 0.0, "reflectance_percent": {"450 nm": 61, "550 nm": 65, "633 nm": 70, "650 nm": 70}, "permittivity_at_633_nm": {"ε1": -14, "ε2": 18}, "interband_ε2": {"0.5 eV": 47, "0.75 eV": 41, "1 eV": 33, "1.25 eV": 32, "1.5 eV": 29, "2 eV": 16, "3 eV": 6.9, "5 eV": 6.2}, "plasmonic_quality_−ε1/ε2_at_633_nm": 0.77, "colour_CIELAB": {"L*": 85, "a*": 2, "b*": 4, "C*": 4}, "sunlight_absorbed_by_an_opaque_piece_percent": 35, "daylight_through_a_10_nm_film_percent": 28, "width_of_hyperbolic_range_eV": 0.0, "absorption_of_a_small_sphere_in_water_um2_per_um3": {"400 to 700 nm": 22, "700 to 1350 nm": 4.6}, "mean_interband_ε2_from_800_to_2500_nm": 35}, "structure": {"cell": {"a": 7.583, "c": 4.09}, "sites": [["Y", "3f", 0.4135, 0, 0], ["Mg", "3g", 0.7542, 0, 0.5], ["Zn", "1a", 0, 0, 0], ["Zn", "2d", "1/3", "2/3", 0.5]], "relaxed_in": "r²SCAN", "starting_structure": "a calculated one from the Materials Project"}, "ground_state": {"method": "r²SCAN", "program": "dft", "energy_above_hull_meV_per_atom": 0, "magnetic_order": "none"}, "notes_on_the_results": {"notes": ["The free electrons' plasma energy is 3.48 eV (2.6 across c and 4.8 along c). The plasmon is given for light polarised along c, where the crystal conducts best. With the transitions between bands, the lowest plasmon lies at 3.87 eV, where that polarisation's ε₁ rises through zero and ε₂, with the free electrons' part, is 3.4. With such a loss a zero counts only if its width is under a fifth of its energy, and this one's is 0.52 eV. By axis, the lowest plasmons are: none under 8 eV (a zero at 0.65 eV is too damped) across c and 3.87 eV along c.", "Up to 8 eV, the mean ε₂ of the transitions between bands has a local peak of 7.6 at 4.4 eV. For light polarised along c, the ε₂ of the transitions between bands is already over 1 at 0.3 eV, the lowest energy that is looked at, so no onset is given. It is over 1 at the plasmon, so no clear window, in which it would stay under 1, opens there.", "Between 0.5 and 5 eV, a small sphere of it in water absorbs with its most prominent peak at 3.42 eV, where its cross-section for each volume is 90 μm² per μm³ and ε is −3.5 + 3.9i for the polarisation that absorbs most. The sphere's plasmon needs ε₁ near −3.5 and a small ε₂.", "From 3.88 eV to 4.02 eV, ε₁ is negative for one polarisation and positive for another, and that is the widest of several such stretches. But to count as hyperbolic it has to be larger in size than ε₂ in both, and no such range is 0.05 eV wide. Within that stretch it comes nearest at 3.89 eV, where ε is −0.22 + 5.1i across c and 0.23 + 3.5i along c."]}, "run_times": {"this_property": ["r²SCAN single point with independent-particle optics (9 atoms, 396 k-points, 73 empty bands): 22 min on 4 vCPUs (AMD EPYC)."]}}